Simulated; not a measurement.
{"formula": "YB12", "space_group": "Fm-3m", "property": "vacancy", "of": {"defect": "Y vacancy", "charge": 0}, "method": {"name": "r²SCAN supercell, relaxed in a fixed cell", "program": "dft", "known_error": "In 25 pure metals the vacancy's energy was 0.3 eV from the measured one on average and up to 1.1 eV off; no alloy or metallic compound was checked, and of magnetic compounds only two oxides, whose O vacancies were 0.3 and 0.9 eV too high."}, "notes": ["It is in a supercell of 104 atoms that repeats every 10.6 Å.", "Its cell was run without spin, so no moment was looked for.", "In the compound the chemical potential of Y is at most its element's, and wherever it is lower, the vacancy costs less by as much."], "values": {"formation_energy_with_its_atom_put_in_its_element_eV": 6.24, "the_same_with_no_atom_moved_eV": 6.33, "element_as": "hcp Y (space group P6_3/mmc, ferromagnetic in r²SCAN, unlike the real metal; the moments lower it by about 40 meV per atom)", "change_of_net_moment_muB": null}, "structure": {"cell": {"a": 7.49}, "sites": [["Y", "4a", 0, 0, 0], ["B", "48i", 0.5, 0.1689, 0.1689]], "relaxed_in": "r²SCAN", "starting_structure": "a measured one from the Crystallography Open Database"}, "ground_state": {"method": "r²SCAN", "program": "dft", "energy_above_hull_meV_per_atom": 0, "magnetic_order": "none"}, "notes_on_the_results": {"notes": ["Relaxing moves the nearest atoms: 24 B by 0.02 Å inwards on average.", "A learned potential (PET-OMat) gave DFT its first guess, and found no other low minimum by pushing the atoms around this vacancy."]}, "run_times": {"this_property": ["The learned potential PET-OMat, relaxations of a supercell with a vacancy (103 atoms, 1 defect position): 51 s on 16 vCPUs (AMD EPYC).", "r²SCAN relaxation in a fixed cell, 2 runs (3×3×3 k-mesh, 4 steps): 33 s (104 atoms) and 48 s (103 atoms) on 16 vCPUs (AMD EPYC).", "r²SCAN single point, 2 runs (13 atoms): 1 s (6×6×6 k-mesh) and 4 s (12×12×12 k-mesh) on 4 vCPUs (AMD EPYC).", "r²SCAN single point, 2 runs (103 atoms): 6 s (3×3×3 k-mesh) and 20 s (6×6×6 k-mesh) on 16 vCPUs (AMD EPYC).", "Together these used 42 vCPU-minutes.", "Its runs, timed or not, include those on the perfect crystal, but not any shared ones behind its element's energy."]}}